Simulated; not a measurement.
{"formula": "La2CuSbS5", "space_group": "Ima2", "property": "band gap under pressure", "method": {"name": "r²SCAN, from cells of slightly less and more volume with the shape and atoms relaxed, at 0 K", "program": "dft", "known_error": "In our tests of r²SCAN on nine mostly stiff crystals without moments, the gap's dE/d ln V was on average 1.0 eV from the measured one and its dE/dP 7 meV per GPa, though a soft crystal's error per GPa can be many times that."}, "notes": ["The slopes leave out spin–orbit coupling, which can change them.", "The remaining notes are on the crystal's structure and ground state.", "r²SCAN puts Cu's and Ag's filled d levels too high, so such a compound's gap is typically 0.6 to 1.1 eV too narrow, and can close."], "caution": "Some of these results are doubtful; see the notes after them.", "values": {"gap_slope_with_pressure_meV_per_GPa": null, "gap_slope_with_log_volume_eV": null, "least_direct_gap_slope_with_log_volume_eV": 0.27, "hydrostatic_bulk_modulus_GPa": 64.7}, "structure": {"cell": {"a": 13.302, "b": 7.603, "c": 7.71}, "sites": [["La", "4a", 0, 0, 0], ["La", "4b", 0.25, 0.1372, 0.387], ["Cu", "4a", 0, 0, 0.5357], ["Sb", "4b", 0.25, 0.6766, 0.2217], ["S", "4b", 0.25, 0.5111, 0.4994], ["S", "8c", 0.1019, 0.6574, 0.8327], ["S", "8c", 0.1044, 0.1815, 0.6717]], "relaxed_in": "r²SCAN", "starting_structure": "a calculated one from the Materials Project"}, "ground_state": {"method": "r²SCAN", "program": "dft", "energy_above_hull_meV_per_atom": 2, "band_gap_eV": 1.76, "band_gap_with_spin_orbit_eV": 1.72, "magnetic_order": "none"}, "notes_on_the_results": {"notes": ["With 2% less and more volume (steps of 0.02 in ln V), and the shape and atoms relaxed, the pressure changes by +1.39 and −1.20 GPa, which is a bulk modulus of 64.7 GPa. Each 1% of volume changes a by 0.20%, b by 0.39% and c by 0.41%.", "The r²SCAN gap changes by −17 meV when squeezed and by +27 meV when stretched. Those make no single slope. The squeezed side alone gives a dE/d ln V of 0.87 eV and the stretched side 1.35, and neither counts as a result.", "The least direct gap changes by −2 meV when squeezed and by +9 meV when stretched, so its dE/d ln V is 0.27 eV and its dE/dP is −4.1 meV per GPa. The two sides differ, so that slope is rough.", "A slope of under 1 eV in the volume is within the method's error, so even its sign is unsure."]}, "run_times": {"this_property": ["r²SCAN relaxation in a fixed cell, 8 runs (18 atoms, 5×5×5 k-mesh): from 31 s (3 steps) to 61 s (6 steps) on 16 vCPUs (AMD EPYC), summing to 6.0 min.", "r²SCAN single point with band energies, 3 runs (18 atoms, 3×3×3 k-mesh, bands at 39 k-points): 16 to 17 s each on 16 vCPUs (AMD EPYC), summing to 50 s.", "Together these used 1.8 vCPU-hours."]}}